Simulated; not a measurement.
{"material": "amorphous Ge₃₅As₂₈Se₃₇", "nominal_atomic_percent": {"As": 28.0, "Ge": 35.0, "Se": 37.0}, "how_its_cells_were_made": "A learned potential (a NEP) cooled 6 melts of about 100 atoms (starting temperature 1200 K) at 0.7 K/ps, under 0.3 GPa, and another, PET-MAD, annealed them. VASP, in r²SCAN+rVV10 without spin, then relaxed each glass's atoms and volume at 0 K. The melts were cooled under a load, which was chosen to bring six trial glasses near their measured densities. So fast a quench leaves more disorder than a real glass has, and the composition may really crystallise or unmix.", "cell": "Number 4 of 6. One cell's values scatter about the glass's.", "atoms_in_the_cell": {"As": 28, "Ge": 35, "Se": 37}, "structure": {"method": "A learned potential's quench, last relaxed in r²SCAN+rVV10 by our DFT code.", "cubic_cell_side_angstrom": 13.793, "positions_angstrom": {"As": [[9.16, 8.18, 13.37], [6.84, 4.19, 2.59], [8.76, 11.58, 4.85], [11.19, 7.54, 10.68], [11.71, 4.41, 11.59], [6.1, 8.2, 1.99], [1.64, 0.3, 7.79], [2.86, 4.5, 12.55], [13.03, 8.88, 0.5], [6.7, 4.03, 5.0], [2.39, 0.44, 11.69], [8.96, 5.46, 2.51], [8.1, 7.6, 3.32], [5.27, 7.36, 12.48], [11.24, 11.08, 7.25], [1.14, 6.27, 12.46], [8.69, 11.25, 2.37], [11.01, 12.54, 5.2], [13.04, 2.74, 12.91], [13.01, 5.12, 13.57], [6.08, 5.5, 0.03], [5.73, 6.73, 10.16], [6.85, 8.98, 13.47], [3.94, 5.92, 7.09], [9.53, 9.62, 6.18], [7.6, 9.47, 10.12], [4.45, 4.57, 10.44], [11.94, 9.0, 2.74]], "Ge": [[13.01, 7.05, 9.02], [12.56, 3.54, 8.07], [0.54, 7.87, 5.68], [1.35, 2.76, 11.58], [8.08, 5.69, 10.32], [9.58, 8.98, 1.95], [9.69, 3.94, 12.94], [11.7, 11.59, 13.33], [5.96, 3.68, 12.18], [4.28, 4.46, 5.04], [8.51, 5.87, 0.13], [7.42, 13.58, 9.22], [0.94, 6.09, 3.43], [12.22, 11.38, 3.37], [2.64, 2.39, 1.83], [4.65, 0.98, 6.35], [13.79, 0.67, 1.28], [9.6, 10.89, 10.61], [6.3, 10.63, 2.36], [3.91, 12.78, 2.35], [11.29, 2.65, 4.26], [7.12, 0.67, 13.37], [6.82, 1.6, 5.22], [0.62, 12.68, 11.03], [7.58, 9.93, 7.67], [0.6, 3.42, 4.71], [1.46, 12.45, 1.81], [4.62, 11.55, 9.12], [3.39, 13.76, 9.48], [9.17, 3.19, 7.55], [7.86, 2.08, 1.61], [1.21, 10.42, 0.4], [1.11, 7.26, 1.07], [4.06, 8.38, 6.83], [1.48, 6.16, 9.51]], "Se": [[9.83, 4.2, 5.5], [13.61, 9.0, 7.81], [10.75, 2.52, 9.23], [10.22, 2.53, 1.02], [2.88, 8.88, 1.11], [12.35, 13.43, 11.81], [5.25, 11.88, 0.58], [3.57, 9.43, 8.95], [8.08, 2.54, 11.7], [6.34, 8.54, 6.2], [12.79, 4.49, 3.01], [4.57, 1.24, 2.83], [3.13, 12.92, 6.26], [8.42, 0.99, 6.95], [11.68, 13.14, 1.75], [4.91, 1.76, 13.04], [3.09, 2.76, 6.23], [2.63, 9.01, 5.11], [9.93, 12.52, 8.86], [6.18, 11.51, 10.92], [0.42, 12.24, 8.66], [1.57, 5.84, 6.87], [9.26, 11.91, 12.71], [0.73, 11.44, 3.87], [1.47, 10.57, 11.79], [8.13, 0.62, 3.51], [9.37, 7.49, 9.07], [1.0, 1.26, 3.53], [4.93, 11.52, 4.11], [12.83, 2.01, 6.24], [11.75, 9.89, 10.6], [7.35, 4.44, 8.34], [12.0, 5.69, 7.31], [5.19, 1.39, 8.8], [6.37, 12.05, 7.42], [3.22, 4.7, 2.83], [0.96, 3.63, 9.27]]}}, "density": {"method": "The volume that VASP's r²SCAN+rVV10 gave after the learned potential's quench.", "known_error": "It was about 4% under the measured density in 32 chalcogenide glasses and films.", "g_per_cm3": 4.79}, "thermal_conductivity": {"method": "Calculated by the harmonic theory of Allen and Feldman, in r²SCAN+rVV10 without spin, by our plane-wave PAW DFT code. That relaxed the cell's atoms again at its volume, to 0.003 eV/Å, and found its force constants by perturbation theory, at 300 eV and Γ. They were interpolated to 4×4×4 wavevectors, with the long-ranged forces of the Born charges. A mode's diffusivity sums its couplings to the others by the heat flux, and we gave that sum's delta function a Gaussian's standard deviation of 0.45 meV, which is four spacings of the lower half of the modes. The modes have Bose–Einstein statistics, and the structure is frozen at every temperature. Anharmonicity, the long free paths of sound waves, any electrons' heat and a film's interfaces are left out.", "known_error": "It usually reads low, and it failed its check on changes. For about 35 chalcogenide glasses and films at room temperature, it gave a median of about 0.75 of the measured value, and 0.6 to 1.15 for eight in ten. Most bulk selenides read about 0.7, as did Ge₂Sb₂Te₅, the best-measured film, while one laboratory's films and two Te-rich glasses mostly read high. It followed the changes among bulk Ge–Ga–Se glasses, but among like tellurides it did worse than assuming none. Other temperatures are unchecked, and many such glasses soften or crystallise below 600 K.", "at_300_k_w_per_m_k": 0.197, "along_x_y_and_z_at_300_k_w_per_m_k": [0.219, 0.194, 0.178], "by_temperature_w_per_m_k": {"100 K": 0.174, "150 K": 0.187, "200 K": 0.193, "250 K": 0.195, "300 K": 0.197, "400 K": 0.199, "500 K": 0.199, "600 K": 0.2}}, "dielectric_response": {"method": "Perturbation theory in r²SCAN+rVV10 by our DFT code, on one shifted k-point, with the ions' part from the harmonic modes at Γ. One soft mode can dominate that part in a cell.", "known_error": "These weren't checked against measurements, and defect levels in a quenched cell's gap can inflate them. In 99 chalcogenide cells the electronic constant was a median 6% above that of a method in VASP, and the static one 9%. In this cell, the program warned that the k-points may be too few for this response.", "electronic_dielectric_constant": 12.3, "static_dielectric_constant": 19.5, "mean_born_charges_e": {"As": -0.1, "Ge": 2.06, "Se": -1.87}}, "run_times": ["r²SCAN+rVV10 relaxation, perturbation theory with a field and Allen–Feldman sums in our DFT code (100 atoms): 984 s on 16 vCPUs (AMD EPYC)."]}